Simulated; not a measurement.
{"formula": "TbMnO3", "space_group": "Pnma", "property": "relaxed structure and ground state", "method": {"name": "BEEF-vdW", "program": "VASP 6.6.1", "in_general": "The crystal is relaxed with density functional theory in VASP, a plane-wave PAW code, using BEEF-vdW, a nonlocal van der Waals functional that was trained on molecules, solids and surfaces, with spin. DFT starts from a learned potential's guess (PET-MAD or PET-OMat) where that lies near the starting structure, and from the starting structure too where the guess goes far. A few collinear magnetic orders are tried wherever a moment survives, and the relaxation keeps the starting symmetry unless such an order lowers it. All this is at 0 K, for perfectly ordered crystals, without zero-point energy, spin–orbit coupling or a Hubbard U. VASP gives the energies, forces and stresses, and our own optimiser moves the atoms and the cell, with the stress corrected for the finite cutoff.", "caveats": ["Holding 4f in the core can leave false steps in formation energy against La and Lu, which keep it in the valence. We haven't measured them in BEEF-vdW. A frozen 4f shell overstates the lanthanides' contraction. In our r²SCAN tests against measured cells, insulators' volumes were typically 2% too large with Pr or Nd and 1 to 2% too small with Dy to Tm, against 0.5% too large with Y, La or Lu.", "Our PAW files hold the 4f electrons of Tb in the core, as those of a trivalent ion, so its 4f moments and levels are left out unless a method treats that shell by name."]}, "notes": ["Tb is calculated as trivalent, with its 4f electrons held in the core, so their moment and levels are left out.", "Holding 4f in the core can leave false steps in formation energy against La and Lu, which keep it in the valence. We haven't measured them in BEEF-vdW. A frozen 4f shell overstates the lanthanides' contraction. In our r²SCAN tests against measured cells, insulators' volumes were typically 2% too large with Pr or Nd and 1 to 2% too small with Dy to Tm, against 0.5% too large with Y, La or Lu."], "values": {"volume_Å3_per_atom": 11.81, "density_g_per_cm3": 7.37, "formation_energy_eV_per_atom": -2.711, "band_gap_eV": 0.91, "least_direct_gap_eV": 1.01, "magnetic_order_without_4f_moments": "antiferromagnetic", "net_spin_moment_without_4f_moments_μB_per_formula_unit": 0.0, "largest_atomic_spin_moment_without_4f_moments_μB": 3.12}, "structure": {"cell": {"a": 5.976, "b": 7.409, "c": 5.333}, "sites": [["Tb", "4c", 0.0872, 0.25, 0.4824], ["Mn", "4a", 0, 0, 0], ["O", "4c", 0.4636, 0.25, 0.6123], ["O", "8d", 0.1681, 0.5532, 0.7027]], "relaxed_in": "BEEF-vdW", "starting_structure": "a measured one from the Crystallography Open Database", "before_relaxation": {"space_group": "Pnma", "cell": {"a": 5.856, "b": 7.401, "c": 5.302}, "sites": [["Tb", "4c", 0.081, 0.25, 0.4836], ["Mn", "4a", 0, 0, 0], ["O", "4c", 0.4694, 0.25, 0.6083], ["O", "8d", 0.1733, 0.5523, 0.7085]]}}, "measured": ["Measured at an unlisted temperature: a = 5.856 Å, b = 7.401 Å and c = 5.302 Å (Blasco et al., Physical Review B 62, 5609, 2000; COD 1525688). The relaxed volume is 2.8% larger. In the measured cell, the relaxed fractional coordinates put every atom within 0.05 Å of its measured place."], "notes_on_the_results": {"notes": ["Relaxed TbMnO₃: space group Pnma, 20 atoms in the primitive cell, 11.81 Å³ per atom, 7.37 g/cm³", "Neighbours: Tb has 8 O at 2.28 to 2.58 Å [1 more O at 3.26 Å]. Mn has 6 O (2 at 1.92, 2 at 1.96 and 2 at 2.29 Å) [MnO₆ octahedron, uneven bonds, angles 86 to 94°]. O1 has 2 Mn at 1.96 Å (142° apart) and 2 Tb at 2.28 and 2.35 Å. O2 has 2 Mn at 1.92 and 2.29 Å and 3 Tb (1 at 2.33, 1 at 2.55 and 1 at 2.58 Å). The shortest Tb–Mn distance is 3.09 Å, Mn–Mn 3.70 Å and Tb–Tb 3.85 Å.", "Formation energy: −2.711 eV per atom, from hcp Tb (space group P6_3/mmc), α-Mn (space group I-43m, taken as ferrimagnetic, unlike the real metal) and O₂ molecules.", "Magnetism: antiferromagnetic, with no net moment. Spins are opposed in all of the Mn–Mn pairs at 3.70 Å and in half at 4.00 Å. The spins form (120) layers 1.6 Å apart, two up and two down. The pairs that O bridges at over 140° are Mn–O–Mn at 3.70 Å (142°), all opposed; and Mn–O–Mn at 4.00 Å (144°), half opposed. The moments within atomic spheres, whose radii are about 0.4 of each atom's shortest bond and so grow with it, are Mn ±3.12; O2 ±0.05 and 0.00 μB. Tb's 4f moment is left out, since its 4f electrons are held in the core.", "This is the lowest state found from 17 collinear starts. On the structure relaxed from parallel spins, rougher runs with fewer k-points give the states these energies in meV per Mn, by the share of Mn–Mn pairs that are opposed: all at 3.72 Å, none at 4.00 Å and none at 5.35 Å, −10.0; this order (all at 3.72 Å, half at 4.00 Å and none at 5.35 Å), −9.0; all at 3.72 Å, half at 4.00 Å and all at 5.35 Å, −6.9; half at 3.72 Å, half at 4.00 Å and none at 5.35 Å, −6.3; parallel, 0; all at 3.72 Å, all at 4.00 Å and none at 5.35 Å, +11.1. With each relaxed and with the full k-points, this state lies 15.9 meV per Mn below parallel spins. The order that is lowest in the list ends 5.2 meV per Mn above this one. The list leaves out further states, from −5.7 up.", "This order shifts atoms by up to 0.03 Å, which is averaged out in the structure above. Before that averaging, Mn has 6 O (4 at 1.92 to 1.96 and 2 at 2.26 to 2.32 Å).", "Band gap (BEEF-vdW): 0.91 eV, indirect. The least direct gap is 1.01 eV. That is in the zone of the magnetic cell, which is twice as large as the crystal's primitive cell and folds its bands."]}, "run_times": {"this_calculation": ["VASP, BEEF-vdW single point, 33 runs (spin-polarised): from 42 s (20 atoms, 24 k-points, light settings) to 20 min (40 atoms, 64 k-points) on 32 vCPUs, summing to 2.5 h.", "The learned potential PET-OMat, finite-difference Hessian to precondition DFT's relaxation, 6 runs: from 6 s (20 atoms) to 8 s (40 atoms) on 4 vCPUs (AMD EPYC), summing to 42 s.", "VASP, BEEF-vdW relaxation, 6 runs (spin-polarised): from 3.6 min (20 atoms, 48 k-points, 3 steps) to 30 min (40 atoms, 24 k-points, 4 steps) on 32 vCPUs (AMD EPYC), summing to 1.7 h.", "VASP, BEEF-vdW single point with band energies (40 atoms, 64 k-points, bands at 104 k-points, spin-polarised): 66 min on 32 vCPUs (AMD EPYC).", "Together these used 170 vCPU-hours."]}}